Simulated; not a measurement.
{"material": "amorphous SiO₂/largely crystalline HfO₂ with an oxide layer of 75% Ba and 25% Y", "family": "dipole layers between amorphous silica and largely crystalline hafnia", "design": {"dopant": "Ba", "codopant": "Y", "share": 25}, "added_cations_1e14_per_cm2": {"Ba": 5.44, "Y": 1.81}, "method": "Learned potentials made this structure. NEP89 quenched the two films, and PET-MAD relaxed them, and then, with every mass set to 25 u, melted the middle of the stack at 5000 K, held it at 3200 K for 4.5 ps, cooled it to 1400 K in 9 ps and then to 100 K, and relaxed it. r²SCAN at 500 eV (PAW, Γ point, dipole correction) then relaxed it for up to 12 steps, towards 0.12 eV/Å. Atoms tagged 0 stayed where the potentials put them, and those tagged 2 moved as one body. The undoped stacks' and crystalline oxides' values were calculated beforehand in the DFT code, with the same PAW files. A threshold shift is the vacuum step of a blank, which is the same stack with a layer of HfO₂, less this stack's.", "check_against_measurements": "This method missed its check: for six elements, differences between mean shifts were 0.32 V off, where 0.25 was allowed and predicting no change gives 0.44. That supports a large change's direction, and not its size. The other quantities are unchecked. No measured shift was compared for Ba. Measured with Y alone, in other stacks: −0.14 V for 0.1 nm of its oxide, and −0.22 V for 0.7 nm (Zheng et al., IEEE Transactions on Electron Devices, 2022).", "limits": "There is no silicon channel, gate metal or fixed charge, and the layer was put at the interface by hand. The potentials have no explicit long-range electrostatics. PET-MAD's energies favour large dipoles more than r²SCAN's do, so it probably exaggerates differences between layers. The slab's free faces can set its gap. The melt's height is fixed by an assumed volume for each oxide, which the added thickness mostly repeats.", "note": "This is one small glass. Its step scatters from glass to glass by 0.6 to 1.2 V, depending on the layer, so only the mean of many is a prediction. A state's shares are as the DFT code divides it among the atoms, and another division would give other shares.", "zero_of_the_shifts": "The blank only adds HfO₂ to HfO₂, which should shift nothing, yet its vacuum step lies 0.26 ± 0.05 V from that of the stack with no layer, for an unknown cause. So the zero of these shifts is unsure by about that much, and those from the blank were mostly more negative than the measured ones.", "threshold_shift_of_all_cells_V": {"mean": -1.22, "standard_error": 0.086, "cells": 128, "mean_from_the_stack_with_no_layer": -0.955}, "r2SCAN": {"vacuum_step_hafnia_less_silica_eV": -0.557, "slab_gap_eV": 4.001, "highest_filled_state_shares": {"O": 0.94, "Si": 0.0, "Hf": 0.02, "Ba": 0.01, "Y": 0.02}, "lowest_empty_state_shares": {"O": 0.57, "Si": 0.07, "Hf": 0.04, "Ba": 0.28, "Y": 0.04}, "threshold_shift_V": -0.497, "largest_force_left_eV_per_angstrom": 0.14, "dopants": {"Ba": {"effective_coordination_number": 5.33, "oxygen_bond_angstrom": 2.716, "share_of_its_oxygens_on_Si": 0.48, "share_of_its_oxygens_on_Hf": 0.52}, "Y": {"effective_coordination_number": 4.57, "oxygen_bond_angstrom": 2.218, "share_of_its_oxygens_on_Si": 0.75, "share_of_its_oxygens_on_Hf": 0.25}}, "Si_O_Si_bridges": 44, "oxygens_on_one_Si": 9, "O_O_bonds": 0}, "structure_from_the_learned_potentials": {"cell_angstrom": [10.5, 10.5, 30.0], "elements": "O Si O O O Si Si Si Si O O Si O O Si O O Si O O O Si O O O O O Si Si Si O O O O O Si O Si O Si O O O Si Si O O O Si Si O O Si O Si O O O O O O Si O O Si O O O O O O Si Hf O O Hf O Hf O Hf O O Hf O Hf O O O O O Hf Hf Hf O O Hf O O O Hf O Hf O Hf O O O O Hf Hf Hf Hf O Hf O O O Hf O O O O O Hf O Hf O O O O Hf O O O O Hf O O O O O Hf O O O Ba O O Y O Ba O Y Ba O O O Ba O Ba Ba", "tags": "00010110100001111010110111100011010001011100000110011110100001100101011122221121112222111111222122112222111122111222211221212211111221112122221111111111111111111", "positions_angstrom": [[9.705, 2.914, 5.499], [5.353, 4.503, 6.91], [2.316, 9.972, 6.024], [6.327, 3.574, 10.715], [0.91, 6.389, 7.839], [9.09, 6.014, 12.269], [6.241, 0.136, 11.618], [0.956, 6.766, 6.24], [1.174, 6.88, 12.049], [6.154, 0.969, 8.105], [7.594, 1.298, 5.937], [10.492, 2.656, 8.649], [0.578, 3.699, 7.554], [10.176, 10.42, 10.402], [4.996, 2.691, 11.153], [0.292, 5.448, 11.47], [2.267, 10.057, 10.421], [9.18, 1.547, 6.276], [5.484, 10.118, 10.275], [6.654, 5.392, 6.53], [10.211, 3.418, 10.048], [2.718, 9.348, 11.87], [1.204, 1.643, 9.027], [1.456, 8.499, 12.449], [7.971, 8.715, 10.19], [5.572, 1.512, 12.142], [8.696, 4.625, 12.984], [7.882, 5.614, 7.536], [3.874, 9.891, 6.56], [2.011, 6.292, 9.025], [10.224, 6.965, 13.023], [6.282, 6.295, 10.156], [5.508, 2.968, 6.393], [1.699, 7.154, 10.377], [10.183, 0.298, 5.926], [0.75, 9.684, 6.489], [4.953, 0.424, 5.858], [7.737, 7.155, 9.828], [9.308, 1.839, 7.874], [1.031, 4.192, 10.772], [8.996, 9.366, 12.577], [1.506, 3.243, 11.952], [0.666, 5.363, 5.417], [6.073, 1.426, 6.54], [3.725, 6.947, 6.723], [9.153, 5.271, 6.691], [5.13, 4.514, 8.531], [2.07, 4.751, 9.635], [2.675, 0.68, 14.368], [10.303, 4.247, 6.232], [4.221, 5.457, 6.265], [1.542, 1.863, 14.266], [1.065, 0.054, 9.479], [7.78, 0.588, 11.17], [6.331, 4.704, 9.598], [3.804, 10.355, 8.124], [4.117, 3.795, 11.871], [2.442, 7.147, 5.787], [4.506, 8.368, 6.485], [0.769, 9.697, 8.122], [0.193, 8.203, 6.023], [8.819, 9.828, 11.017], [6.416, 9.505, 12.782], [7.91, 7.113, 8.186], [4.909, 0.551, 9.074], [3.984, 8.365, 11.842], [7.689, 4.542, 8.757], [4.398, 1.912, 9.839], [3.37, 6.848, 8.319], [3.008, 0.129, 12.846], [8.785, 6.298, 10.651], [7.718, 8.572, 13.317], [0.878, 6.608, 24.144], [0.869, 2.606, 22.576], [0.877, 5.131, 22.76], [4.375, 1.354, 24.157], [2.634, 9.074, 20.896], [2.686, 10.246, 18.989], [2.627, 5.458, 24.577], [0.726, 2.705, 20.403], [6.063, 9.01, 20.861], [9.676, 9.041, 20.898], [6.125, 4.018, 23.05], [6.127, 0.206, 24.583], [0.874, 1.351, 24.156], [7.873, 10.385, 22.762], [9.77, 6.614, 20.141], [4.674, 6.369, 18.544], [3.028, 3.677, 16.005], [0.546, 3.835, 18.773], [6.064, 4.984, 18.788], [4.46, 2.482, 16.835], [7.876, 6.607, 24.147], [4.372, 7.855, 22.569], [0.875, 10.386, 22.755], [9.465, 5.287, 18.672], [2.624, 2.648, 24.531], [7.871, 2.608, 22.571], [7.954, 3.848, 18.774], [9.789, 10.202, 19.098], [6.128, 7.897, 24.524], [7.875, 1.356, 24.155], [4.376, 10.382, 22.768], [2.625, 4.016, 23.055], [9.286, 1.472, 19.906], [1.126, 0.901, 19.611], [2.59, 3.397, 20.898], [6.412, 1.428, 20.287], [6.125, 9.269, 23.052], [9.624, 9.272, 23.041], [5.967, 10.345, 19.192], [4.449, 2.566, 20.487], [9.934, 10.458, 17.191], [4.376, 6.602, 24.152], [2.619, 7.9, 24.522], [9.618, 2.652, 24.533], [7.871, 7.857, 22.562], [0.999, 7.741, 20.497], [7.672, 6.396, 18.578], [9.626, 5.462, 24.574], [4.375, 5.131, 22.761], [6.153, 6.51, 20.59], [9.626, 7.903, 24.512], [4.41, 7.533, 20.261], [4.372, 2.604, 22.571], [2.624, 9.268, 23.047], [10.298, 6.021, 17.104], [2.562, 6.558, 20.227], [2.308, 9.916, 15.304], [2.997, 1.152, 17.594], [7.79, 7.69, 20.303], [9.627, 0.208, 24.572], [6.126, 5.456, 24.575], [5.731, 0.814, 17.429], [4.088, 1.403, 14.941], [7.897, 2.761, 20.447], [2.621, 0.206, 24.575], [7.82, 9.342, 18.993], [7.875, 5.135, 22.759], [0.878, 7.857, 22.558], [6.122, 2.648, 24.526], [9.624, 4.02, 23.056], [4.087, 0.697, 20.044], [1.015, 8.859, 18.791], [9.608, 3.855, 20.991], [5.111, 9.544, 15.666], [6.073, 3.892, 20.807], [4.36, 3.468, 18.736], [4.462, 6.298, 12.073], [4.386, 8.999, 18.693], [7.031, 5.444, 15.03], [7.65, 7.036, 12.744], [2.96, 3.916, 13.744], [0.024, 8.453, 15.641], [5.888, 4.081, 16.897], [7.701, 8.552, 14.9], [4.806, 5.47, 13.94], [0.762, 2.064, 16.745], [2.375, 5.999, 12.787], [9.771, 2.302, 12.61], [2.471, 5.436, 17.785]]}, "structure_after_r2SCAN": {"cell_angstrom": [10.5, 10.5, 30.0], "elements": "O Si O O O Si Si Si Si O O Si O O Si O O Si O O O Si O O O O O Si Si Si O O O O O Si O Si O Si O O O Si Si O O O Si Si O O Si O Si O O O O O O Si O O Si O O O O O O Si Hf O O Hf O Hf O Hf O O Hf O Hf O O O O O Hf Hf Hf O O Hf O O O Hf O Hf O Hf O O O O Hf Hf Hf Hf O Hf O O O Hf O O O O O Hf O Hf O O O O Hf O O O O Hf O O O O O Hf O O O Ba O O Y O Ba O Y Ba O O O Ba O Ba Ba", "tags": "00010110100001111010110111100011010001011100000110011110100001100101011122221121112222111111222122112222111122111222211221212211111221112122221111111111111111111", "positions_angstrom": [[9.705, 2.914, 5.499], [5.353, 4.503, 6.91], [2.316, 9.972, 6.024], [6.374, 3.528, 10.676], [0.91, 6.389, 7.839], [9.009, 6.098, 12.267], [6.18, 0.213, 11.581], [0.956, 6.766, 6.24], [1.099, 6.965, 11.988], [6.154, 0.969, 8.105], [7.594, 1.298, 5.937], [10.492, 2.656, 8.649], [0.578, 3.699, 7.554], [10.116, 10.448, 10.35], [4.964, 2.752, 11.074], [0.255, 5.499, 11.44], [2.238, 10.117, 10.412], [9.18, 1.547, 6.276], [5.455, 10.113, 10.265], [6.654, 5.392, 6.53], [10.204, 3.434, 10.034], [2.613, 9.468, 11.897], [1.204, 1.643, 9.027], [1.347, 8.586, 12.38], [7.922, 8.739, 10.166], [5.482, 1.572, 12.116], [8.622, 4.743, 13.034], [7.882, 5.614, 7.536], [3.874, 9.891, 6.56], [2.011, 6.292, 9.025], [10.148, 7.068, 12.942], [6.253, 6.306, 10.12], [5.508, 2.968, 6.393], [1.673, 7.206, 10.327], [10.183, 0.298, 5.926], [0.75, 9.684, 6.489], [4.953, 0.424, 5.858], [7.703, 7.176, 9.814], [9.308, 1.839, 7.874], [1.002, 4.228, 10.787], [8.915, 9.454, 12.544], [1.456, 3.299, 11.991], [0.666, 5.363, 5.417], [6.073, 1.426, 6.54], [3.725, 6.947, 6.723], [9.153, 5.271, 6.691], [5.13, 4.514, 8.531], [2.049, 4.768, 9.644], [2.28, 0.852, 14.337], [10.303, 4.247, 6.232], [4.221, 5.457, 6.265], [0.806, 1.506, 14.219], [1.03, 0.068, 9.472], [7.711, 0.64, 11.099], [6.332, 4.698, 9.599], [3.804, 10.355, 8.124], [4.091, 3.942, 11.617], [2.442, 7.147, 5.787], [4.506, 8.368, 6.485], [0.769, 9.697, 8.122], [0.193, 8.203, 6.023], [8.756, 9.877, 10.971], [6.347, 9.616, 12.762], [7.91, 7.113, 8.186], [4.909, 0.551, 9.074], [3.928, 8.56, 11.923], [7.689, 4.542, 8.757], [4.384, 1.92, 9.791], [3.37, 6.848, 8.319], [2.785, 0.252, 12.879], [8.737, 6.308, 10.64], [7.628, 8.664, 13.26], [0.208, 7.264, 23.709], [0.199, 3.262, 22.141], [0.207, 5.788, 22.325], [3.705, 2.01, 23.722], [1.959, 9.729, 20.437], [2.035, 10.853, 18.466], [1.957, 6.114, 24.141], [0.078, 3.287, 19.994], [5.405, 9.654, 20.46], [9.019, 9.711, 20.454], [5.455, 4.674, 22.615], [5.457, 0.862, 24.148], [0.204, 2.007, 23.721], [7.203, 11.041, 22.327], [9.113, 7.277, 19.772], [4.023, 6.998, 18.143], [2.427, 4.222, 15.663], [-0.057, 4.448, 18.4], [5.408, 5.623, 18.443], [3.863, 3.06, 16.563], [7.206, 7.263, 23.712], [3.702, 8.511, 22.134], [0.205, 11.042, 22.32], [8.84, 5.864, 18.381], [1.954, 3.304, 24.096], [7.201, 3.264, 22.136], [7.322, 4.452, 18.346], [9.136, 10.859, 18.648], [5.458, 8.553, 24.089], [7.205, 2.012, 23.72], [3.706, 11.038, 22.333], [1.955, 4.672, 22.62], [8.631, 2.102, 19.5], [0.467, 1.49, 19.169], [1.922, 4.011, 20.486], [5.729, 2.07, 19.924], [5.455, 9.925, 22.617], [8.954, 9.928, 22.606], [5.298, 10.979, 18.848], [3.778, 3.182, 20.084], [9.271, 11.18, 16.751], [3.706, 7.258, 23.716], [1.949, 8.556, 24.087], [8.948, 3.308, 24.098], [7.201, 8.513, 22.127], [0.342, 8.413, 20.064], [7.032, 6.991, 18.209], [8.956, 6.119, 24.139], [3.705, 5.787, 22.326], [5.484, 7.169, 20.191], [8.956, 8.559, 24.077], [3.734, 8.178, 19.849], [3.702, 3.26, 22.136], [1.954, 9.924, 22.612], [9.624, 6.526, 16.755], [1.881, 7.21, 19.784], [2.325, 10.118, 15.398], [2.282, 1.868, 17.21], [7.141, 8.333, 19.885], [8.957, 0.864, 24.137], [5.456, 6.112, 24.14], [5.128, 1.422, 17.055], [3.488, 1.985, 14.651], [7.239, 3.38, 20.029], [1.951, 0.862, 24.14], [7.15, 9.972, 18.562], [7.205, 5.791, 22.324], [0.208, 8.513, 22.123], [5.452, 3.305, 24.091], [8.954, 4.676, 22.62], [3.406, 1.334, 19.569], [0.337, 9.477, 18.297], [8.945, 4.508, 20.537], [4.935, 9.95, 15.406], [5.417, 4.539, 20.375], [3.666, 4.126, 18.37], [4.411, 6.484, 11.918], [3.762, 9.624, 18.297], [6.952, 5.776, 15.031], [7.569, 7.145, 12.67], [2.975, 4.155, 13.553], [-0.294, 9.066, 15.479], [5.268, 4.643, 16.59], [7.583, 8.654, 14.835], [4.799, 5.59, 13.704], [0.086, 2.826, 16.311], [2.345, 6.146, 12.685], [9.554, 2.371, 12.518], [1.845, 6.048, 17.349]]}, "run_times": ["melt and quench of 2 cells with the learned potential PET-MAD, 64 runs (161 atoms): 1,936 to 6,638 s each on 4 vCPUs (AMD EPYC, Intel Xeon).", "r²SCAN relaxation, 128 runs (161 atoms): 107 to 960 s each on 16 vCPUs (AMD EPYC, Intel Xeon).", "HSE06 single point, 4 runs (161 atoms): 423 to 945 s each on 16 vCPUs (AMD EPYC, Intel Xeon)."]}